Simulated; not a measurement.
{"formula": "SnB2S4", "space_group": "Cccm", "property": "spin–orbit splittings at the band edges", "method": {"name": "r²SCAN with spin–orbit coupling", "program": "dft", "known_error": "In our tests on 11 semiconductors with no atom heavier than tellurium, r²SCAN's split-off energies were typically 5% under the measured ones (in Carrier and Wei, arXiv:cond-mat/0403409), while its gaps are usually too narrow, and its spin splittings have had only one test against measurement (Sakano et al., arXiv:1205.3005)."}, "notes": ["The bands, and so the gap, were made self-consistent with spin–orbit coupling, with no atom moved.", "The crystal has an inversion, which with time reversal keeps every level twofold, so no band's spins are split.", "Coordinates of k are in the reciprocal axes of the conventional cell.", "The remaining notes are on the crystal's structure and ground state.", "The gap in r²SCAN is typically 20 to 30% too narrow, by our tests."], "values": {"r²SCAN_gap_without_the_coupling_eV": 1.89, "r²SCAN_gap_with_the_coupling_eV": 1.85, "valence_top_at": "near k = (0.39, 0.25, 0)", "conduction_bottom_at": "near k = (0.24, 1, 0)", "valence_spin_splitting_meV": 0, "valence_spin_splitting_coefficient_α_eV_Å": 0, "conduction_spin_splitting_meV": 0, "conduction_spin_splitting_coefficient_α_eV_Å": 0}, "structure": {"cell": {"a": 5.167, "b": 10.068, "c": 10.076}, "sites": [["Sn", "4a", 0, 0, 0.25], ["B", "8l", 0.0004, 0.2542, 0], ["S", "8k", 0.25, 0.25, 0.1428], ["S", "8l", 0.2439, 0.8923, 0]], "relaxed_in": "r²SCAN", "starting_structure": "a calculated one, made by putting other elements into a structure from the Materials Project or the Crystallography Open Database and relaxing it with the learned potential PET-OMat"}, "ground_state": {"method": "r²SCAN", "program": "dft", "energy_above_hull_meV_per_atom": 47, "magnetic_order": "none"}, "notes_on_the_results": {"notes": ["Without the coupling, neither edge is a threefold level that lies clear of the other bands, so no split-off energy is given.", "The remaining notes are on the crystal's structure and ground state.", "Another structure of this formula, one built by analogy with a form of SrB₂S₄, in space group P2_1/c, lies 27 meV per atom below the crystal."]}, "run_times": {"this_property": ["r²SCAN+SOC single point with band energies (14 atoms, 48 k-points, with a search for the band edges over many further k-points): 17 s on 16 vCPUs (AMD EPYC)."]}}